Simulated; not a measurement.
{"formula": "Dy2O3", "space_group": "P-3m1", "property": "point defect", "of": {"defect": "S on O's site", "site": ["O", "1a", 0, 0, 0]}, "method": {"name": "r²SCAN supercell at one k-point, searched from several starting structures in PBEsol, corrected for its size, and set against HSE06's band edges", "program": "VASP 6.6.1, with our DFT code for the band edges and the permittivity, and pydefect 0.10.1 for the correction", "known_error": "This sort of defect wasn't checked systematically, but donors' levels deeper than 0.1 eV were 0.4 eV from measured ones on average, and anion vacancies' 0.6 eV; formation energies were 0.5 eV off for Schottky and Frenkel pairs, nearly all in halides, and a like calculation of neutral oxygen vacancies was 0.8 eV off."}, "notes": ["Aligned by the mean electrostatic potential, HSE06's valence-band top lies 0.71 eV below r²SCAN's, and its conduction-band bottom 0.32 eV above r²SCAN's, whose gap is 4.72 eV with the supercell's settings. The 4f electrons of Dy are held in the core, so any band edge, level or trapping that they would bring is left out. Unless it is said below, a deep level stays put while those edges move, so its depth changes by that edge's shift.", "O₂ is taken as no richer than at 1000 K and 1 bar, and all else is at 0 K.", "An electron that might trap itself beside it wasn't sought. Only the nearest neighbours are listed, so longer bonds may be left out. HSE06 often makes so wide a gap too narrow, by a few tenths of an eV or, in the widest, by over 2 eV, so levels may lie further from one edge or both than is given, and one just inside the true gap may be missed. The edges' error also passes into the formation energies of charged states, and of those with a shallow or localised carrier.", "The remaining notes are on the crystal's structure and ground state.", "Dy is calculated as trivalent, with its 4f electrons held in the core, so their moment and levels are left out. Its PAW file is pslibrary's, regenerated with an added f projector that was set by agreement with VASP.", "The gap in r²SCAN is usually too narrow, but the 4f levels that are left out, above all Pr's and Tb's, can really lie inside a wide gap, and make the real one narrower still."], "caution": "Some of these results are doubtful; see the notes after them.", "values": {"host_band_gap_eV": 5.75, "stable_charges": [0], "further_charges_may_be_stable": true, "transition_levels": [], "formation_energy_with_fermi_level_at_valence_band_top_eV": {"0": 1.37}, "formation_energy_with_fermi_level_in_mid_gap_eV": 1.37, "growth_for_these_energies": {"favours_the_defect": "most", "chemical_potentials_from_elements_at_0_K_eV": {"S": -0.72, "O": -2.26}, "in_equilibrium_with": ["solid Dy₂O₂S from the Materials Project"]}}, "structure": {"cell": {"a": 3.656, "c": 5.808}, "sites": [["Dy", "2d", "1/3", "2/3", 0.2491], ["O", "1a", 0, 0, 0], ["O", "2d", "1/3", "2/3", 0.6459]], "relaxed_in": "r²SCAN", "starting_structure": "a calculated one from the Open Quantum Materials Database"}, "ground_state": {"method": "r²SCAN", "program": "our DFT code", "energy_above_hull_meV_per_atom": 44, "magnetic_order_without_4f_moments": "none"}, "notes_on_the_results": {"notes": ["Charges from +4 to −2 were calculated, in a supercell of 70 atoms whose images lie 9.7 Å apart. There, at one mean-value k-point, away from Γ, VASP relaxed 22 defect structures with PBEsol, and then, with r²SCAN, the best at each charge that the defect held. A relaxation stops, often at its first step in the second functional, once it is predicted to gain under 4 meV more in the first or 8 meV in the second, and that gain is counted. One that runs out of steps may have up to 50 meV left. The size correction (after Kumagai and Oba) uses a static permittivity of 18.4 to 18.8 by axis. Of two sites it is on the one that is lowest at a charge of 0, by 1.99 eV in PBEsol. Its other charges were started only there, and on another site its levels may differ.", "It isn't clear whether one of its orbitals shifts with a band edge from r²SCAN to HSE06, which leaves its level (+3/+2) unsettled.", "At a charge of 0, it has 6 Dy at 2.68 Å and 6 O at 3.01 Å, where O had 6 Dy at 2.56 Å and 6 O at 2.95 Å. At a charge of +2, it has 6 O at 1.73 to 3.01 Å and 4 Dy at 2.70 Å, where O had 6 Dy at 2.56 Å and 6 O at 2.95 Å (of which 2 Dy are now 2.79 Å away), and one O atom has moved 1.4 Å towards the defect's site. At a charge of −2, it has 6 Dy at 2.68 to 2.71 Å and 6 O at 2.93 to 3.06 Å, where O had 6 Dy at 2.56 Å and 6 O at 2.95 Å. At a charge of +3, with one unpaired electron and 32% of the atoms' spin on one S, it has 6 O at 1.78 to 2.97 Å and 5 Dy at 2.72 to 2.76 Å, where O had 6 Dy at 2.56 Å and 6 O at 2.95 Å (of which 1 Dy is now 2.76 Å away), and 2 O atoms have moved 1.1 to 1.3 Å towards the defect's site.", "The following capture's numbers are only for information, and aren't settled, since the energy of one of its two charges isn't. At a charge of +2 the defect can capture an electron from the conduction-band bottom, which frees 4.54 eV. The atoms then move, by 9.6 amu^½ Å in mass-weighted distance, and give 3.24 eV to phonons, so the emission peaks at 1.30 eV. Of that relaxation, 0.34 eV is the correction for the cell's size, mostly for the ions' polarisation beyond it. The motion and its forces are only those within the cell. By the forces that set off that motion, the phonons' mean energy is 46 meV, and so the Huang–Rhys factor is 71. That makes the band 0.91 eV wide at half its height in the cold, and 1.08 eV at 300 K. The two states' parabolas cross 0.13 eV up, which is the classical barrier to capture without light. Any error in HSE06's gap passes into these energies. This capture is at the level (+2/+1), 1.21 eV above the valence-band top and 4.54 eV below the conduction-band bottom. That isn't among the levels above, since the state at a charge of +1 misses being stable by 0.31 eV where it comes nearest. In that state, with one unpaired electron, it has 6 Dy at 2.72 Å and 6 O at 2.94 to 2.99 Å, where O had 6 Dy at 2.56 Å and 6 O at 2.95 Å.", "The energy at a charge of +3 turns on whether one of its orbitals shifts with a band edge from r²SCAN to HSE06, so neither that nor its levels are settled. At a charge of +2, but for the move of the valence-band top to HSE06's, holes are bound hardly more deeply than in the perfect crystal, if at all, and may lie on the host. So that charge isn't counted. At a charge of −2, but for the move of the conduction-band bottom to HSE06's, electrons are bound hardly more deeply than in the perfect crystal, if at all, and may lie on the host. So that charge isn't counted. The charge −1 misses being stable by 0.40 eV. But its electron is taken to move with the conduction-band bottom from r²SCAN to HSE06, which adds 0.32 eV, while those at −2 aren't, in much the same structure. So it may be stable, and its energy and levels aren't settled. Whether a charge more positive than 0 is stable isn't known, since that turns on an energy that this method can't give. Whether a charge more negative than 0 is stable isn't known, since that turns on an energy that this method can't give.", "These numbers aren't settled, and are only for information. With the Fermi level at the valence-band top, the formation energy came out at −0.82 eV at a charge of +4, −0.92 eV at +3, −0.44 eV at +2, 0.77 eV at +1, 7.28 eV at −1 and 12.39 eV at −2. Counted from the valence-band top, the runs put the level (+3/+2) at 0.49 eV, the level (+2/0) at 0.90 eV and the level (0/−2) at 5.51 eV.", "The remaining notes are on the crystal's structure and ground state.", "The crystal lies 44 meV per atom above another structure of this formula, one from the Materials Project in space group Ia-3."]}, "run_times": {"this_property": ["Our DFT code, r²SCAN single point (5 atoms, 196 k-points): 5 s on 4 vCPUs (AMD EPYC).", "Our DFT code, HSE06 single point with band energies (5 atoms, 100 k-points, bands at 3 k-points): 19 s on 16 vCPUs (AMD EPYC).", "Our DFT code, r²SCAN single point with band energies (5 atoms, 320 k-points, bands at 4 k-points): 5 s on 4 vCPUs (AMD EPYC).", "Our DFT code, r²SCAN DFPT Γ-point phonons, permittivity and Born charges with their ground state (5 atoms, 196 k-points, 256-point k-mesh for the field's response in a reduced basis, 864-point k-mesh for the sum of the electric susceptibility): 90 s on 4 vCPUs (AMD EPYC).", "pydefect, finite-size charge corrections, 34 runs: 2 to 6 s each on 4 vCPUs (AMD EPYC), summing to 1.7 min.", "Its runs, timed or not, include those on the perfect crystal, and any on an element, but not those behind its hull of competing phases."]}}